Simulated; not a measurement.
{"formula": "CuCrAsO6", "space_group": "P4_2nm", "property": "relaxed structure and formation energy", "method": {"name": "r²SCAN+U (U = 3 eV on Cu and 1 eV on Cr)", "program": "dft", "known_error": "On oxides, oxysalts and halides of mono- and divalent Cu in our tests, each left out of the fit of its elements' energies, it missed measured formation enthalpies by 0.02 eV per atom on average. Its competing phases and elements may have used any of our builds. Put on one zero, their energies agreed within 0.13 meV per atom in nine of ten, but about one magnetic run in fifty ended in another state."}, "notes": ["A learned potential took the relaxation's first steps, and DFT finished it. No distortion of lower symmetry was looked for, except any that an order of spins or orbitals brings, so the crystal may be unstable against one.", "The hull is built from a list of measured and predicted phases of these elements, in the same method. Most of those were relaxed by a learned potential and then loosely by DFT, which in a few left the potential's cell as it was.", "The energies of the metals with a U, and of O₂, F₂ and Cl₂, each have a shift that is fitted to measured formation enthalpies.", "A label such as O1 counts that element's sites, in the structure's order.", "The formation energy is relative to Cu's fitted energy, Cr's fitted energy, black As (not its usual form) and O₂'s fitted energy.", "Our list of phases has no other structure of this formula, so none was compared.", "In our tests on ten oxides and oxychlorides of divalent Cu, the gap in r²SCAN with a U missed measured ones by 0.4 eV on average, and was from 1.0 too narrow to 0.4 too wide.", "r²SCAN+U can choose the wrong magnetic order, or give one to a crystal that really has none."], "caution": "Some of these results are doubtful; see the notes after them.", "values": {"formation_energy_eV_per_atom": -1.343, "energy_above_hull_meV_per_atom": 96, "band_gap_eV": 0.26, "gap_is_direct": false, "least_direct_gap_eV": 0.35, "density_g_per_cm3": 5.64, "volume_Å3_per_atom": 9.37, "magnetic_order": "ferrimagnetic", "kind_of_order_is_decided_in_this_method": true, "net_moment_μB_per_formula_unit": 0.0, "dimensions_of_bonding": 3, "is_polar": true, "nearest_neighbours_Å": {"As–O": 1.83, "Cr–O": 1.89, "Cu–O": 1.94}, "neighbours": {"Cu": "6 O (2 at 1.94 and 4 at 1.97 Å) [CuO₆ octahedron, angles 77 to 101°]", "Cr": "6 O (2 at 1.89 and 4 at 1.90 Å) [CrO₆ octahedron, angles 76 to 100°]", "As": "6 O (4 at 1.83 and 2 at 1.84 Å) [AsO₆ octahedron, angles 80 to 99°]", "O1": "1 As at 1.83 Å, 1 Cr at 1.90 Å and 1 Cu at 1.94 Å", "O2": "1 As at 1.84 Å, 1 Cr at 1.89 Å and 1 Cu at 1.97 Å", "O3": "1 As at 1.83 Å, 1 Cr at 1.90 Å and 1 Cu at 1.97 Å"}, "shortest_distances_of_other_pairs_Å": {"Cu–Cr": 2.89}, "lowest_mixture_of_other_formulas": [{"formula": "Cu3(AsO4)2", "space_group": "P2_1/c", "share_of_atoms": 0.481, "formation_energy_eV_per_atom": -1.177, "structure_is_from": "the Materials Project"}, {"formula": "Cr2AsO6", "space_group": "P2_1", "share_of_atoms": 0.333, "formation_energy_eV_per_atom": -1.924, "structure_is_from": "our own calculations"}, {"formula": "Cr5O12", "space_group": "Pbcn", "share_of_atoms": 0.126, "formation_energy_eV_per_atom": -1.84, "structure_is_from": "the Materials Project"}, {"formula": "O2", "share_of_atoms": 0.059}], "energy_above_that_mixture_meV_per_atom": 96}, "structure": {"cell": {"a": 4.401, "c": 8.712}, "sites": [["Cu", "2a", 0, 0, 0], ["Cr", "2a", 0, 0, 0.3314], ["As", "2a", 0, 0, 0.6648], ["O", "4c", 0.1877, 0.1877, 0.5038], ["O", "4c", 0.1971, 0.1971, 0.8228], ["O", "4c", 0.2068, 0.2068, 0.1708]], "relaxed_in": "r²SCAN+U (U = 3 eV on Cu and 1 eV on Cr)", "before_relaxation": {"source": "a calculated one from the Alexandria database", "space_group": "P4_2nm", "cell": {"a": 4.489, "c": 8.855}, "sites": [["Cu", "2a", 0, 0, 0], ["Cr", "2a", 0, 0, 0.3307], ["As", "2a", 0, 0, 0.6662], ["O", "4c", 0.1861, 0.1861, 0.5052], ["O", "4c", 0.1941, 0.1941, 0.8249], ["O", "4c", 0.2042, 0.2042, 0.1701]]}}, "notes_on_the_results": {"notes": ["Through its 6 O, Cu shares edges with 1 Cr and 1 As, and corners with 4 Cr and 4 As. Through its 6 O, Cr shares edges with 1 Cu and 1 As, and corners with 4 Cu and 4 As. Through its 6 O, As shares edges with 1 Cu and 1 Cr, and corners with 4 Cu and 4 Cr.", "Occupations of the d shells' natural orbitals, out of 1 for each spin, with U = 1 eV on Cr and 3 eV on Cu: Cu, majority 0.99 × 5 and minority 0.99 × 3, 0.55, 0.52; Cr, majority 0.95, 0.93, 0.45, 0.38 × 2 and minority 0.32, 0.31, 0.20, 0.16, 0.10.", "The electrons with a U may settle in several states, and this is the lowest that a search found in this cell.", "The band gap is indirect, from a point near k = (0.26, 0, 0) to a point near k = (0.22, 0.22, 0). Both edges of the gap belong to the spin of the negative moments. The least direct gap within one spin lies at a point near k = (0, 0, 0.25). Here k is in the reciprocal axes of the conventional cell."]}, "run_times": {"relaxation_and_ground_state": ["The learned potential PET-OMat, first guess at the structure, which DFT may not use (18 atoms): 8 s on 4 vCPUs (Intel Xeon).", "r²SCAN+U single point, 21 runs (18 atoms): from 11 s (36 k-points, spin-polarised, light settings) to 2.0 min (75 k-points, spin-polarised) on 4 vCPUs (AMD EPYC), summing to 11 min.", "r²SCAN+U single point, 18 runs (spin-polarised): from 14 s (18 atoms, 192 k-points, light settings) to 62 s (36 atoms, 144 k-points) on 16 vCPUs (AMD EPYC), summing to 7.6 min.", "r²SCAN+U search for the lowest filling of the orbitals, 2 runs (18 atoms, 18 k-points, spin-polarised, light settings): 20 to 87 s each on 4 vCPUs (AMD EPYC).", "r²SCAN+U relaxation, 6 runs: from 20 s (18 atoms, 100 k-points, spin-polarised, 6 steps) to 85 s (36 atoms, 60 k-points, spin-polarised, 9 steps) on 16 vCPUs (AMD EPYC), summing to 3.5 min.", "r²SCAN+U single point with band energies, 2 runs (18 atoms, 288 k-points, spin-polarised): 24 s (bands at 33 k-points) and 30 s (bands at 91 k-points) on 16 vCPUs (AMD EPYC).", "Together these used 4.1 vCPU-hours."]}}